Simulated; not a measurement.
{"formula": "Sc5ZnIn3", "space_group": "P6_3/mcm", "property": "orbital make-up of the electronic states", "method": {"name": "r²SCAN, with Löwdin's projections of the states", "program": "our DFT code", "known_error": "In our tests on 61 crystals, our DFT code and VASP agreed within 0.05 eV on a centre and 1 point on a share nine times in ten, but another choice of orbitals often changes a share by 10 to 60% of itself, and typically moves a centre by 0.1 eV, or by 0.3 for an early metal's d and 0.7 for a metal's p."}, "notes": ["Our DFT code projects the states on free atoms' orbitals, made orthogonal by Löwdin's method, and our own script averages over energy, so counts and shares are approximate.", "A shell's centre is the mean energy of the middle 80% of its filled states, over all its element's atoms, and its marks are the means around their 10% and 90% points. Its count includes its share of the bonds, so a formally empty shell has one too.", "In our tests against measurement (in arXiv:1505.05245 and arXiv:2007.11150), r²SCAN put the d states of Zn and Cd 1.6 to 3.2 eV too high.", "Energies are from the Fermi level, and states are counted down to −17 eV. A shell may have gaps between its marks, so its centre is a mean and needn't be a level. Weight in a distant band can pull a mark far out, and the centre too.", "Densities of states are of both spins, and are converged to about 5%, except beside narrow peaks and in dips. Those at the Fermi level are averaged over about 0.1 eV, so beside a steep edge they take in its tail.", "The rest of the states lies in shells that aren't named, such as most elements' outer s, or in no orbital, as between the atoms. Most metals' empty p shells aren't projected on, so their neighbours' counts and shares take in part of that weight.", "The d shell of Sc is wide enough to take in part of the neighbours' states, so its weight in the filled states and at the Fermi level can be too high.", "These states are calculated without spin–orbit coupling, which would split In 5p."], "values": {"filled_shells": {"Sc 3d": {"electrons_per_atom": 1.8, "centre_eV": -1.35, "lower_mark_eV": -4.5, "upper_mark_eV": -0.2}, "Zn 3d": {"electrons_per_atom": 10.0, "centre_eV": -7.36, "lower_mark_eV": -7.5, "upper_mark_eV": -7.2}, "In 5s": {"electrons_per_atom": 1.3, "centre_eV": -5.71, "lower_mark_eV": -7.2, "upper_mark_eV": -3.3}, "In 5p": {"electrons_per_atom": 2.8, "centre_eV": -1.81, "lower_mark_eV": -4.5, "upper_mark_eV": -0.5}}, "states_at_the_fermi_level_per_eV_per_atom": 0.78, "mean_states_per_eV_per_atom_in_ranges_from_the_fermi_level": {"−1.5 to 0 eV": 0.8, "−0.3 to 0 eV": 0.57, "0 to 0.3 eV": 0.92, "0 to 1.5 eV": 0.86}, "shares_at_the_fermi_level_percent": {"Sc 3d": 80, "In 5p": 12, "the rest": 7}, "states_at_the_fermi_level_per_eV_per_atom_of_its_element": {"Sc 3d": 1.11, "Zn 3d": 0.011, "In 5s": 0.011, "In 5p": 0.29}}, "structure": {"cell": {"a": 8.628, "c": 6.219}, "sites": [["Sc", "4d", "1/3", "2/3", 0], ["Sc", "6g", 0.2735, 0, 0.25], ["Zn", "2b", 0, 0, 0], ["In", "6g", 0.6196, 0, 0.25]], "relaxed_in": "r²SCAN", "starting_structure": "a guess, made by putting other elements into another crystal's structure, and relaxing or resizing it with learned potentials"}, "ground_state": {"method": "r²SCAN", "program": "our DFT code", "energy_above_hull_meV_per_atom": 9, "magnetic_order": "none"}, "notes_on_the_results": {"notes": ["Within 1.5 eV of the Fermi level the density of states, per eV and atom and averaged over about 0.1 eV, is highest (1.30) at +0.70 eV. It stays above half of that from −0.08 to +1.13 eV. Within 1.5 eV of the Fermi level it is lowest (0.41) at +1.30 eV."]}, "run_times": {"this_property": ["Our DFT code, r²SCAN single point with density of states (18 atoms, 150 k-points, 891-point k-mesh for the density of states): 20 s on 16 vCPUs (AMD EPYC)."]}}